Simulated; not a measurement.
{"formula": "RbBaSb", "space_group": "P6_3/mmc", "property": "effective masses", "method": {"name": "r²SCAN+rVV10 without spin–orbit coupling or phonons, as the bare bands' conductivity masses, averaged over each edge's carriers at 300 K", "program": "The DFT code and BoltzTraP2 26.3.1", "known_error": "In our tests against HSE06 with spin–orbit coupling, r²SCAN's mean masses were 8% off for the electrons of 12 semiconductors and 13% off for the holes of nine, which were mostly too light."}, "notes": ["A carrier's mass is the harmonic mean over directions.", "The distance to the next band is the least at one k-point, among the states within 0.1 eV of the edge.", "Spin–orbit coupling on its heavy atoms can change the masses markedly.", "The remaining notes are on the crystal's structure and ground state.", "Without spin–orbit coupling, a narrow gap in r²SCAN+rVV10 of a compound of Sb, Te, Hg or Tl can be too wide as well as too narrow."], "structure": {"cell": {"a": 6.07, "c": 7.444}, "sites": [["Rb", "2a", 0, 0, 0], ["Ba", "2c", "1/3", "2/3", 0.25], ["Sb", "2d", "1/3", "2/3", 0.75]], "relaxed_in": "r²SCAN+rVV10", "starting_structure": "a calculated one from the Alexandria database"}, "values": {"electron_mass_mₑ": 0.32, "electron_masses_by_direction_mₑ": {"in the ab plane": 0.41, "along c": 0.22}, "electron_density_of_states_mass_mₑ": 0.51, "effective_density_of_conduction_states_at_300_K_per_cm3": 9.1e+18, "conduction_bottom_at": "K", "distance_to_the_next_conduction_band_eV": 0.28, "hole_mass_mₑ": 0.23, "hole_masses_by_direction_mₑ": {"in the ab plane": 0.4, "along c": 0.12}, "hole_density_of_states_mass_mₑ": 0.25, "effective_density_of_valence_states_at_300_K_per_cm3": 3.1e+18, "valence_top_at": "Γ", "distance_to_the_next_valence_band_eV": 1.06}, "ground_state": {"method": "r²SCAN+rVV10", "program": "dft", "energy_above_hull_meV_per_atom": 0, "magnetic_order": "none"}, "run_times": {"this_property": ["r²SCAN+rVV10 single point with band energies, 4 runs (6 atoms, 5×5×5 k-mesh): from 17 s (bands at 82 k-points) to 21 s (bands at 81 k-points) on 4 vCPUs (Intel Xeon), summing to 75 s.", "r²SCAN+rVV10 single point with band energies, 2 runs (6 atoms, 5×5×5 k-mesh, bands at 320 k-points): 9 to 14 s each on 16 vCPUs (Intel Xeon).", "BoltzTraP2, band interpolation and Boltzmann transport (6 atoms, 3 bands, 244 irreducible k-points): 12 s on 4 vCPUs (AMD EPYC).", "Together these used 12 vCPU-minutes."]}}